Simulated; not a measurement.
{"formula": "Ba2RhIrIn4", "space_group": "Amm2", "property": "optical response and colour of a metal", "method": {"name": "r²SCAN", "program": "dft", "known_error": "In our tests on 21 metals, its reflectance near 633 nm missed the measured one by 4 percentage points in the median, but by 19 to 28 in copper, TiN and AuAl₂, and in an earlier test by 38 in VN."}, "notes": ["The spectrum is that of independent particles, without local fields or spin–orbit coupling. The free electrons' damping isn't calculated, but taken as 0.1 eV. The transitions between bands are smeared by 0.1 eV, and their lifetimes, which would smooth peaks and dips, are left out.", "A reflectance is a flat surface's at normal incidence, and the colour is that of its mirror reflection in daylight. They and ε are means over polarisations. The film is free-standing and has that mean ε, and the sunlight is AM1.5G. The sphere is far smaller than the wavelength, and a value for a range is a mean over photon energy.", "The lowest plasmon is taken as the first energy at which ε₁ rises through zero with an ε₂ under 2, or under 5 if that zero is sharp. The strongest peak of energy loss can lie far higher. Over 8 eV ε₁ often grazes zero, so the plasmon can be many eV wide, and another zero could have counted. Its energy hasn't been tested against measurement."], "values": {"unscreened_plasma_energy_of_free_electrons_eV": 3.67, "least_unscreened_plasma_energy_over_polarisations_eV": 2.73, "polarisation_of_plasmon_and_onset": "along b", "lowest_plasmon_eV": 10.81, "interband_onset_eV": null, "reflectance_percent": {"450 nm": 44, "550 nm": 49, "633 nm": 54, "650 nm": 56}, "permittivity_at_633_nm": {"ε1": -3.3, "ε2": 14}, "interband_ε2": {"0.5 eV": 45, "0.75 eV": 38, "1 eV": 30, "1.25 eV": 24, "1.5 eV": 20, "2 eV": 13, "3 eV": 11, "5 eV": 5.5}, "plasmonic_quality_−ε1/ε2_at_633_nm": 0.24, "colour_CIELAB": {"L*": 76, "a*": 4, "b*": 5, "C*": 6}, "sunlight_absorbed_by_an_opaque_piece_percent": 43, "daylight_through_a_10_nm_film_percent": 35, "width_of_hyperbolic_range_eV": 0.0, "absorption_of_a_small_sphere_in_water_um2_per_um3": {"400 to 700 nm": 21, "700 to 1350 nm": 6.4}, "mean_interband_ε2_from_800_to_2500_nm": 31}, "structure": {"cell": {"a": 8.055, "b": 4.493, "c": 11.617}, "sites": [["Ba", "2a", 0, 0, 0], ["Ba", "2b", 0.5, 0, 0.0999], ["Rh", "2a", 0, 0, 0.2643], ["Ir", "2b", 0.5, 0, 0.8317], ["In", "4c", 0.1939, 0, 0.717], ["In", "4c", 0.3049, 0, 0.3806]], "relaxed_in": "r²SCAN", "starting_structure": "a calculated one from the Open Quantum Materials Database"}, "ground_state": {"method": "r²SCAN", "program": "dft", "energy_above_hull_meV_per_atom": 19, "magnetic_order": "none"}, "notes_on_the_results": {"notes": ["The free electrons' plasma energy is 3.67 eV (3.9 along a, 4.2 along b and 2.7 along c). The plasmon is given for light polarised along b, where the crystal conducts best. That polarisation's ε₁ first rises through zero at 0.78 eV, but with an ε₂ of 35 that is too damped to count as a plasmon. The lowest zero that is sharp, or has little loss, is the plasmon at 10.81 eV.", "For light polarised along b, the ε₂ of the transitions between bands is already over 1 at 0.3 eV, the lowest energy that is looked at, so no onset is given. A clear window, in which it stays under 1 just above the plasmon, is looked for only where the plasmon lies under 5 eV.", "At 633 nm, by axis, ε is −3.4 + 10i along a, −8.0 + 13i along b and 1.5 + 18i along c. Depending on the polarisation, it reflects 51% along a, 62% along b and 50% along c, a contrast of 12 points.", "The absorption of a small sphere of it in water has no strong, clear peak between 0.5 and 5 eV, but rises to 76 μm² per μm³ by 5 eV. The sphere's plasmon needs ε₁ near −3.5 and a small ε₂.", "From 2.25 eV to 3.20 eV, ε₁ is negative for one polarisation and positive for another, and that is the widest of several such stretches. But to count as hyperbolic it has to be larger in size than ε₂ in both, and no such range is 0.05 eV wide. Within that stretch it comes nearest at 2.44 eV, where ε is 2.5 + 8.4i along a, −2.9 + 9.9i along b and −1.9 + 12i along c."]}, "run_times": {"this_property": ["r²SCAN single point with independent-particle optics (8 atoms, 288 k-points, 144-point k-mesh for the optics, 134 bands, k·p interpolation between the k-points): 2.2 min on 4 vCPUs (AMD EPYC)."]}}